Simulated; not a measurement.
{"formula": "TlAg2IBr2", "space_group": "P2_1/m", "property": "Bader charges", "method": {"name": "r²SCAN+rVV10, with Bader's analysis of the density", "program": "our DFT code", "known_error": "In our tests on over 100 crystals, our DFT code's and VASP's mean charges of an element differed by 0.01 e in the median, and by about 0.3 e at most, in perchlorates, where our DFT code's match a calculation with all the electrons."}, "notes": ["A Bader charge is not an oxidation state: in a salt it's usually smaller, and in an alloy it also counts how the atoms share the space.", "Our own script averages the atoms' charges, and gives any maximum of the density on a bond between two like atoms of a non-metal or metalloid to those atoms.", "The values leave out spin–orbit coupling.", "The remaining notes are on the crystal's structure and ground state.", "r²SCAN+rVV10 puts Cu's and Ag's filled d levels too high, so such a compound's gap is typically 1 to 2 eV too narrow, and can close.", "With spin–orbit coupling a gap in r²SCAN+rVV10 is usually too narrow, so it needn't be nearer the real one than the gap without."], "caution": "The crystal's structure or ground state is in some doubt; see the notes after the results.", "structure": {"cell": {"a": 7.743, "b": 5.754, "c": 8.597, "beta": 108.25}, "sites": [["Tl", "2e", 0.1674, 0.25, 0.352], ["Ag", "4f", 0.3997, 0.4998, 0.8291], ["I", "2e", 0.7389, 0.25, 0.9349], ["Br", "2e", 0.0885, 0.25, 0.6922], ["Br", "2e", 0.6107, 0.25, 0.4383]], "relaxed_in": "r²SCAN+rVV10", "starting_structure": "a calculated one from the Alexandria database"}, "values": {"mean_charges_e": {"Tl": 0.7, "Ag": 0.36, "I": -0.3, "Br": -0.56}, "mean_basin_volumes_Å3": {"Tl": 32.7, "Ag": 20.3, "I": 42.5, "Br": 33.0}}, "ground_state": {"method": "r²SCAN+rVV10", "program": "our DFT code", "energy_above_hull_meV_per_atom": 27, "magnetic_order": "none"}, "notes_on_the_results": {"notes": ["The remaining notes are on the crystal's structure and ground state.", "The crystal's relaxation moved far from the starting structure."]}, "run_times": {"this_property": ["Our DFT code, r²SCAN+rVV10 single point with Bader charges (12 atoms, 120 k-points): 16 s on 16 vCPUs (Intel Xeon)."]}}